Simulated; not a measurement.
{"formula": "YSc2Au6", "space_group": "C2/m", "property": "plasma frequency and Fermi velocity", "method": {"name": "r²SCAN", "program": "The DFT code and BoltzTraP2 26.3.1", "known_error": "In our tests on 28 metals, its plasma frequencies missed the measured ones by 13% in the median and were mostly too high, most of all in the magnets Fe and FeSn, at 1.7 and 2.6 times the measured."}, "notes": ["BoltzTraP2 interpolated the bands from 1060 irreducible k-points. The sums over the Fermi surface are at 300 K, without spin–orbit coupling. The plasma frequency is Drude's, unscreened. All electrons are taken to have one mean free path λ, which isn't calculated. Correlations that make electrons heavier are left out."], "values": {"plasma_frequency_eV": 3.37, "rms_fermi_velocity_1e5_m_per_s": 4.36, "resistivity_times_mean_free_path_1e-16_ohm_m2": 20.7, "lowest_plasma_frequency_eV": 3.23, "highest_plasma_frequency_eV": 3.63, "resistivity_times_mean_free_path_along_best_axis_1e-16_ohm_m2": 19.0, "resistivity_times_mean_free_path_along_worst_axis_1e-16_ohm_m2": 22.7}, "structure": {"cell": {"a": 5.075, "b": 15.436, "c": 5.102, "beta": 119.42}, "sites": [["Y", "2a", 0, 0, 0], ["Sc", "4h", 0, 0.334, 0.5], ["Au", "4i", 0.3436, 0, 0.6699], ["Au", "8j", 0.1656, 0.1693, 0.8284]], "relaxed_in": "r²SCAN", "starting_structure": "a calculated one from the Alexandria database"}, "ground_state": {"method": "r²SCAN", "program": "dft", "energy_above_hull_meV_per_atom": 96, "magnetic_order": "none"}, "notes_on_the_results": {"notes": ["The plasma frequency is 3.63 eV at 6° from [10−1], 3.24 at 5° from [101] and 3.23 along b, with a root mean square of 3.37. On their own k-mesh, these sums have 0.44 states per eV and atom at the Fermi level.", "The resistivity times λ is 19.0 × 10⁻¹⁶ Ω m² at 14° from c, 20.6 at 14° from the normal to the bc plane and 22.7 along b, with a harmonic mean of 20.7."]}, "run_times": {"this_property": ["r²SCAN single point with band energies, 5 runs (9 atoms, 320 k-points): from 15 s (bands at 412 k-points) to 37 s (bands at 1,060 k-points) on 16 vCPUs (Intel Xeon), summing to 1.9 min.", "BoltzTraP2, band interpolation and Boltzmann transport, 3 runs (9 atoms, 5 bands): from 4 s (160 irreducible k-points) to 7 s (1,060 irreducible k-points) on 4 vCPUs (AMD EPYC), summing to 16 s.", "Together these used 32 vCPU-minutes."]}}